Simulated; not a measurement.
{"formula": "C15H13NO5", "space_group": "P1", "property": "refractive index and optical absorption", "method": {"name": "r²SCAN+rVV10 by independent particles, moved to HSE06's gap, without excitons, local fields, phonons or spin–orbit coupling", "program": "dft", "known_error": "In our tests on three crystals of molecules or rare-gas atoms the refractive index was 6 to 9% too high, partly because their relaxed cells are denser than the measured ones."}, "notes": ["Local fields, which are strong in a molecule or a molecular ion, would lower the index most along its bonds, and can halve the birefringence, though they hardly changed a carbonate's.", "The onsets rest on HSE06's gap, which is too narrow in such crystals, and leave out excitons, which lower a real edge and so take back much of that error, or reverse it. In our two tests, that gap lay 0.3 and 0.4 eV above the measured edge of absorption.", "Coordinates of k are in the reciprocal axes of the conventional cell.", "The remaining notes are on the crystal's structure and ground state.", "In a crystal of molecules, the gap in r²SCAN+rVV10 was typically 35 to 45% narrower than by G₀W₀ in our tests."], "structure": {"cell": {"a": 6.833, "b": 7.514, "c": 12.147, "alpha": 94.23, "beta": 97.02, "gamma": 93.05}, "sites": [["C", "1a", 0, 0, 0], ["C", "1a", -0.0014, 0.8982, 0.09], ["C", "1a", 0.0109, 0.3228, 0.2325], ["C", "1a", 0.0516, 0.092, 0.3996], ["C", "1a", 0.0752, 0.9737, 0.4944], ["C", "1a", 0.1977, 0.2736, 0.2707], ["C", "1a", 0.2169, 0.1565, 0.3545], ["C", "1a", 0.2782, 0.3852, 0.6157], ["C", "1a", 0.2902, 0.5218, 0.5454], ["C", "1a", 0.4024, 0.6725, 0.8603], ["C", "1a", 0.4214, 0.822, 0.8017], ["C", "1a", 0.4362, 0.2779, 0.6326], ["C", "1a", 0.436, 0.6909, 0.9759], ["C", "1a", 0.4583, 0.5505, 0.4928], ["C", "1a", 0.4718, 0.6997, 0.4177], ["C", "1a", 0.4737, 0.9877, 0.8606], ["C", "1a", 0.482, 0.8557, 0.038], ["C", "1a", 0.5008, 0.0033, 0.9763], ["C", "1a", 0.5023, 0.8822, 0.1621], ["C", "1a", 0.5071, 0.1516, 0.8029], ["C", "1a", 0.6053, 0.3032, 0.5821], ["C", "1a", 0.6151, 0.4408, 0.5123], ["C", "1a", 0.8434, 0.2587, 0.2741], ["C", "1a", 0.8649, 0.1426, 0.3579], ["C", "1a", 0.8841, 0.6338, 0.7574], ["C", "1a", 0.9213, 0.7303, 0.8707], ["C", "1a", 0.9274, 0.631, 0.9636], ["C", "1a", 0.9586, 0.9157, 0.8931], ["C", "1a", 0.9638, 0.7129, 0.0714], ["C", "1a", 0.9723, 0.6081, 0.17], ["H", "1a", 0.0272, 0.9592, 0.1743], ["H", "1a", 0.0305, 0.1435, 0.0104], ["H", "1a", 0.0443, 0.0462, 0.5711], ["H", "1a", 0.1481, 0.3589, 0.6564], ["H", "1a", 0.1662, 0.6051, 0.5298], ["H", "1a", 0.2276, 0.9345, 0.5083], ["H", "1a", 0.3242, 0.3262, 0.2346], ["H", "1a", 0.3615, 0.1156, 0.3865], ["H", "1a", 0.3251, 0.7202, 0.3752], ["H", "1a", 0.3679, 0.5407, 0.8182], ["H", "1a", 0.3914, 0.8007, 0.1964], ["H", "1a", 0.4022, 0.8101, 0.7115], ["H", "1a", 0.4849, 0.0222, 0.187], ["H", "1a", 0.5351, 0.135, 0.0193], ["H", "1a", 0.567, 0.6641, 0.354], ["H", "1a", 0.6465, 0.8464, 0.2002], ["H", "1a", 0.6852, 0.8577, 0.496], ["H", "1a", 0.7249, 0.2157, 0.5978], ["H", "1a", 0.7003, 0.3012, 0.2413], ["H", "1a", 0.7465, 0.4628, 0.4718], ["H", "1a", 0.7352, 0.0903, 0.3913], ["H", "1a", 0.7342, 0.6501, 0.7184], ["H", "1a", 0.9024, 0.4871, 0.9503], ["H", "1a", 0.9009, 0.4916, 0.7643], ["H", "1a", 0.9465, 0.7625, 0.4051], ["H", "1a", 0.9826, 0.6848, 0.701], ["O", "1a", 0.0527, 0.1746, 0.8167], ["O", "1a", 0.3053, 0.4049, 0.9884], ["O", "1a", 0.416, 0.1337, 0.6974], ["O", "1a", 0.5309, 0.5168, 0.1199], ["O", "1a", 0.5425, 0.8654, 0.478], ["O", "1a", 0.604, 0.2842, 0.8448], ["O", "1a", 0.8428, 0.9846, 0.7158], ["O", "1a", 0.9387, 0.8196, 0.4787], ["O", "1a", 0.97, 0.6723, 0.2644], ["O", "1a", 0.991, 0.4332, 0.1441], ["N", "1a", 0.4219, 0.5259, 0.0319], ["N", "1a", 0.9522, 0.033, 0.8019]], "relaxed_in": "r²SCAN+rVV10", "starting_structure": "a measured one from the Crystallography Open Database"}, "values": {"refractive_index_at_long_wavelengths": 1.79, "electronic_permittivity": 3.2, "refractive_index_at_589_nm": 1.84, "refractive_index_at_589_nm_by_polarisation": {"at 23° from a": 1.68, "at 54° from c": 1.82, "at 43° from c": 2.01}, "birefringence_at_long_wavelengths": 0.28, "birefringence_at_589_nm": 0.332, "abbe_number": 18, "onset_of_direct_absorption_at_1_per_μm_eV": 3.41, "onset_above_band_gap_eV": 0.19, "onset_of_direct_absorption_at_10_per_μm_eV": 4.12, "direct_absorption_at_589_nm_per_μm": 0, "efficiency_of_an_ideal_solar_cell_0.5_μm_thick_by_direct_absorption_percent": 1.4}, "ground_state": {"method": "r²SCAN+rVV10", "program": "dft", "energy_above_hull_meV_per_atom": 308, "magnetic_order": "none"}, "notes_on_the_results": {"notes": ["Every transition is moved up by 0.93 eV, which makes the least direct gap 3.23 eV, as in HSE06. That is also its band gap, to within 0.02 eV.", "The transition across r²SCAN+rVV10's least direct gap, at the zone-boundary point k = (0.5, −0.5, 0), is forbidden or nearly so: its Kane energy 2|p|²/m is under 0.01 eV. The first transition at that point whose mean Kane energy is 1 eV or more lies 2.43 eV higher.", "Some polarisation reaches 1 per μm at 3.39 eV, and at 4.19 eV all of them do, a spread of 0.80 eV. The first polarisation lies at 30° from c and the last at 8° from a, 89° apart. In between, the strongest absorption falls back to 0.70 per μm, at 3.62 eV.", "Up to 10 eV, the mean ε₂, smoothed by 0.1 eV, has peaks of 2.9 at 4.2 eV, 5.9 at 6.3 eV and 0.99 at 7.9 eV.", "The remaining notes are on the crystal's structure and ground state.", "Its volume ends 5% smaller than in the measured structure from which it began. The calculation leaves out thermal and zero-point expansion."]}, "run_times": {"this_property": ["HSE06 single point with band energies (68 atoms, 18 k-points, bands at 6 k-points): 64 s on 32 vCPUs (Intel Xeon).", "r²SCAN+rVV10 single point with independent-particle optics (68 atoms, 32 k-points, 264 bands, k·p interpolation between the k-points): 74 s on 16 vCPUs (Intel Xeon).", "r²SCAN+rVV10 single point with independent-particle optics (68 atoms, 32 k-points, 1 k-point for the optics, 86 empty bands): 93 s on 16 vCPUs (Intel Xeon).", "Together these used 79 vCPU-minutes."]}}